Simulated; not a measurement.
{"material": "amorphous SiO₂/largely crystalline HfO₂ with an oxide layer of 50% Cs and 50% Nb", "family": "dipole layers between amorphous silica and largely crystalline hafnia", "design": {"dopant": "Cs", "codopant": "Nb", "share": 50}, "added_cations_1e14_per_cm2": {"Cs": 3.63, "Nb": 3.63}, "method": "Learned potentials made this structure. NEP89 quenched the two films, and PET-MAD relaxed them, and then, with every mass set to 25 u, melted the middle of the stack at 5000 K, held it at 3200 K for 4.5 ps, cooled it to 1400 K in 9 ps and then to 100 K, and relaxed it. r²SCAN at 500 eV (PAW, Γ point, dipole correction) then relaxed it for up to 12 steps, towards 0.12 eV/Å. Atoms tagged 0 stayed where the potentials put them, and those tagged 2 moved as one body. The undoped stacks' and crystalline oxides' values were calculated beforehand in the DFT code, with the same PAW files. A threshold shift is the vacuum step of a blank, which is the same stack with a layer of HfO₂, less this stack's.", "check_against_measurements": "This method missed its check: for six elements, differences between mean shifts were 0.32 V off, where 0.25 was allowed and predicting no change gives 0.44. That supports a large change's direction, and not its size. The other quantities are unchecked. No measured shift was compared for Cs. No measured shift was compared for Nb.", "limits": "There is no silicon channel, gate metal or fixed charge, and the layer was put at the interface by hand. The potentials have no explicit long-range electrostatics. PET-MAD's energies favour large dipoles more than r²SCAN's do, so it probably exaggerates differences between layers. The slab's free faces can set its gap. The melt's height is fixed by an assumed volume for each oxide, which the added thickness mostly repeats.", "note": "This is one small glass. Its step scatters from glass to glass by 0.6 to 1.2 V, depending on the layer, so only the mean of many is a prediction. A state's shares are as the DFT code divides it among the atoms, and another division would give other shares.", "zero_of_the_shifts": "The blank only adds HfO₂ to HfO₂, which should shift nothing, yet its vacuum step lies 0.26 ± 0.05 V from that of the stack with no layer, for an unknown cause. So the zero of these shifts is unsure by about that much, and those from the blank were mostly more negative than the measured ones.", "threshold_shift_of_all_cells_V": {"mean": -1.12, "standard_error": 0.103, "cells": 126, "mean_from_the_stack_with_no_layer": -0.86}, "r2SCAN": {"vacuum_step_hafnia_less_silica_eV": -1.369, "slab_gap_eV": 2.686, "highest_filled_state_shares": {"Si": 0.05, "O": 0.94, "Hf": 0.0, "Cs": 0.02, "Nb": 0.0}, "lowest_empty_state_shares": {"Si": 0.0, "O": 0.32, "Hf": 0.06, "Cs": 0.0, "Nb": 0.61}, "threshold_shift_V": -0.483, "largest_force_left_eV_per_angstrom": 0.062, "dopants": {"Cs": {"effective_coordination_number": 5.78, "oxygen_bond_angstrom": 3.129, "share_of_its_oxygens_on_Si": 0.57, "share_of_its_oxygens_on_Hf": 0.29}, "Nb": {"effective_coordination_number": 4.77, "oxygen_bond_angstrom": 1.925, "share_of_its_oxygens_on_Si": 0.32, "share_of_its_oxygens_on_Hf": 0.47}}, "Si_O_Si_bridges": 43, "oxygens_on_one_Si": 10, "O_O_bonds": 0}, "structure_from_the_learned_potentials": {"cell_angstrom": [10.5, 10.5, 30.0], "elements": "Si Si Si O O O O O Si O O O O O O O O O Si O Si O O O Si O O O O O Si O Si O O Si Si O Si Si Si O O O Si O O O Si O O Si O Si Si O O O O O O O O Si O O O Si Si O Si Si Hf O O Hf Hf O Hf O O O O O O Hf O Hf O Hf Hf O O Hf Hf O O O O Hf O O Hf O O O O Hf Hf Hf O Hf O O O O O Hf O O O O O Hf O Hf Hf O Hf O O O Hf O Hf O O O O O Hf O O O Cs Nb O O Cs O O O Cs O O Nb Cs Nb O Nb O O O O", "tags": "10100011001001011011010010101011010110001111011001101101000110010101100012212221222112122222121212221112112111221111212111212122111122222121112111111111111111111111", "positions_angstrom": [[5.616, 9.416, 10.554], [5.356, 6.507, 5.804], [5.612, 1.529, 9.14], [4.18, 5.397, 5.643], [1.628, 4.806, 5.572], [1.114, 8.47, 7.738], [5.344, 2.305, 10.54], [10.429, 3.105, 17.507], [8.049, 5.33, 6.016], [6.78, 2.412, 8.469], [9.843, 10.424, 11.981], [6.089, 2.103, 5.952], [2.906, 4.525, 7.867], [5.375, 6.339, 12.471], [0.042, 10.028, 5.939], [9.505, 2.389, 12.699], [1.525, 4.84, 15.37], [6.75, 5.894, 5.211], [2.822, 5.612, 9.116], [6.404, 8.944, 11.898], [1.043, 8.726, 6.146], [5.495, 8.028, 9.71], [2.514, 9.02, 5.587], [9.442, 9.755, 8.272], [0.324, 1.809, 9.44], [4.476, 9.098, 7.49], [4.122, 9.915, 11.031], [7.927, 3.803, 6.524], [1.883, 9.82, 12.456], [8.487, 1.21, 6.721], [8.883, 3.943, 12.633], [1.296, 0.896, 10.392], [0.017, 8.71, 8.896], [10.2, 4.653, 11.806], [3.513, 2.834, 5.93], [0.79, 10.158, 11.314], [8.957, 1.277, 11.656], [0.571, 7.324, 5.486], [4.574, 1.642, 6.303], [4.758, 7.742, 8.324], [3.872, 6.113, 11.846], [9.346, 1.65, 10.093], [6.147, 0.032, 9.53], [7.466, 3.665, 11.793], [0.358, 5.767, 5.924], [0.875, 3.284, 9.724], [0.743, 8.924, 10.302], [5.62, 6.753, 7.387], [9.351, 6.058, 8.45], [1.37, 5.707, 9.892], [9.254, 4.871, 9.508], [4.083, 9.208, 5.909], [3.819, 5.338, 10.415], [0.182, 4.641, 10.278], [9.804, 0.37, 7.143], [9.585, 7.432, 9.221], [4.896, 7.964, 5.185], [0.142, 5.61, 7.545], [4.504, 1.344, 7.908], [7.375, 1.09, 11.782], [3.067, 5.37, 13.042], [0.369, 1.413, 7.848], [4.37, 0.25, 5.486], [4.413, 7.203, 16.811], [9.456, 5.36, 5.189], [3.159, 7.588, 11.739], [3.315, 7.041, 8.49], [3.331, 9.131, 12.212], [6.346, 2.422, 11.908], [8.207, 6.273, 7.336], [3.06, 4.377, 6.244], [7.349, 2.369, 6.933], [6.536, 7.408, 19.199], [9.912, 5.195, 24.759], [6.415, 8.002, 24.814], [8.175, 10.071, 20.594], [1.166, 9.153, 24.383], [9.914, 10.445, 24.76], [8.163, 3.902, 24.388], [8.072, 6.135, 19.091], [1.164, 7.683, 22.993], [1.162, 5.159, 22.801], [2.913, 5.195, 24.754], [1.465, 0.845, 15.786], [7.949, 1.026, 19.231], [2.914, 1.32, 23.284], [4.297, 3.889, 15.253], [8.166, 9.152, 24.388], [6.411, 2.752, 24.815], [6.413, 1.316, 23.29], [1.163, 3.903, 24.383], [8.161, 2.432, 23.001], [6.396, 1.005, 21.242], [2.915, 6.569, 23.285], [8.132, 4.928, 20.704], [4.672, 10.408, 22.802], [8.218, 8.657, 19.0], [2.915, 8.005, 24.81], [4.669, 5.16, 22.803], [4.664, 3.903, 24.385], [3.096, 3.718, 20.95], [1.632, 5.596, 19.128], [1.088, 10.18, 20.291], [8.164, 7.682, 22.999], [9.942, 9.038, 20.758], [7.988, 3.515, 19.126], [8.163, 5.156, 22.804], [2.802, 7.404, 19.323], [9.813, 7.42, 19.243], [1.039, 4.85, 17.304], [4.666, 7.684, 22.996], [9.912, 1.317, 23.287], [5.965, 7.166, 17.265], [2.402, 0.631, 18.686], [4.66, 6.494, 19.367], [6.481, 6.342, 21.124], [8.163, 10.407, 22.805], [6.41, 2.352, 19.723], [6.413, 5.193, 24.762], [9.879, 1.022, 21.08], [4.806, 1.102, 19.22], [6.186, 9.06, 20.405], [1.162, 10.408, 22.801], [9.636, 2.306, 19.445], [9.917, 8.005, 24.811], [4.594, 10.255, 20.744], [4.667, 9.153, 24.385], [1.162, 2.432, 22.994], [1.21, 4.606, 20.833], [8.733, 4.766, 13.943], [2.588, 2.964, 17.636], [9.961, 6.278, 20.971], [6.415, 6.567, 23.288], [4.664, 2.434, 22.995], [9.913, 6.568, 23.286], [6.414, 10.443, 24.764], [2.915, 10.446, 24.753], [9.807, 3.769, 20.906], [2.912, 2.755, 24.809], [2.88, 6.267, 21.188], [4.701, 5.032, 20.737], [2.928, 1.078, 21.108], [9.914, 2.755, 24.812], [3.003, 9.021, 20.552], [10.068, 7.24, 14.085], [5.769, 7.958, 13.44], [1.075, 8.447, 19.004], [4.469, 7.048, 15.129], [4.768, 0.902, 15.622], [7.126, 8.031, 14.505], [1.217, 2.774, 19.771], [10.478, 0.565, 18.578], [7.296, 4.596, 16.228], [6.404, 3.795, 21.118], [4.231, 9.204, 13.565], [3.188, 2.39, 19.451], [2.592, 2.448, 12.702], [1.23, 1.503, 17.382], [10.27, 6.305, 17.498], [3.325, 5.287, 14.99], [3.69, 8.353, 17.688], [5.445, 2.35, 13.179], [4.789, 3.584, 19.153], [3.282, 5.958, 16.962]]}, "structure_after_r2SCAN": {"cell_angstrom": [10.5, 10.5, 30.0], "elements": "Si Si Si O O O O O Si O O O O O O O O O Si O Si O O O Si O O O O O Si O Si O O Si Si O Si Si Si O O O Si O O O Si O O Si O Si Si O O O O O O O O Si O O O Si Si O Si Si Hf O O Hf Hf O Hf O O O O O O Hf O Hf O Hf Hf O O Hf Hf O O O O Hf O O Hf O O O O Hf Hf Hf O Hf O O O O O Hf O O O O O Hf O Hf Hf O Hf O O O Hf O Hf O O O O O Hf O O O Cs Nb O O Cs O O O Cs O O Nb Cs Nb O Nb O O O O", "tags": "10100011001001011011010010101011010110001111011001101101000110010101100012212221222112122222121212221112112111221111212111212122111122222121112111111111111111111111", "positions_angstrom": [[5.652, 9.407, 10.537], [5.356, 6.507, 5.804], [5.624, 1.514, 9.135], [4.18, 5.397, 5.643], [1.628, 4.806, 5.572], [1.114, 8.47, 7.738], [5.378, 2.274, 10.55], [10.543, 3.095, 17.457], [8.049, 5.33, 6.016], [6.78, 2.412, 8.469], [9.898, 10.389, 11.968], [6.089, 2.103, 5.952], [2.906, 4.525, 7.867], [5.473, 6.302, 12.404], [0.042, 10.028, 5.939], [9.562, 2.343, 12.692], [1.608, 4.837, 15.318], [6.75, 5.894, 5.211], [2.839, 5.609, 9.111], [6.446, 8.931, 11.869], [1.043, 8.726, 6.146], [5.504, 8.019, 9.703], [2.514, 9.02, 5.587], [9.442, 9.755, 8.272], [0.357, 1.796, 9.437], [4.476, 9.098, 7.49], [4.161, 9.914, 11.02], [7.927, 3.803, 6.524], [1.939, 9.789, 12.44], [8.487, 1.21, 6.721], [8.944, 3.893, 12.62], [1.336, 0.872, 10.371], [0.017, 8.71, 8.896], [10.238, 4.621, 11.794], [3.513, 2.834, 5.93], [0.844, 10.131, 11.299], [9.008, 1.236, 11.648], [0.571, 7.324, 5.486], [4.574, 1.642, 6.303], [4.758, 7.742, 8.324], [3.959, 6.09, 11.816], [9.383, 1.628, 10.089], [6.177, 0.019, 9.504], [7.541, 3.626, 11.758], [0.358, 5.767, 5.924], [0.902, 3.273, 9.712], [0.776, 8.899, 10.289], [5.62, 6.753, 7.387], [9.351, 6.058, 8.45], [1.392, 5.7, 9.894], [9.278, 4.867, 9.505], [4.083, 9.208, 5.909], [3.862, 5.326, 10.381], [0.208, 4.629, 10.264], [9.804, 0.37, 7.143], [9.585, 7.432, 9.223], [4.896, 7.964, 5.185], [0.142, 5.61, 7.545], [4.504, 1.344, 7.908], [7.427, 1.056, 11.766], [3.172, 5.317, 12.998], [0.369, 1.413, 7.848], [4.37, 0.25, 5.486], [4.51, 7.172, 16.743], [9.456, 5.36, 5.189], [3.25, 7.57, 11.74], [3.315, 7.041, 8.49], [3.4, 9.117, 12.211], [6.416, 2.394, 11.891], [8.207, 6.273, 7.336], [3.06, 4.377, 6.244], [7.349, 2.369, 6.933], [6.649, 7.416, 19.142], [10.031, 5.182, 24.698], [6.534, 7.989, 24.754], [8.287, 10.074, 20.526], [1.284, 9.14, 24.322], [10.033, 10.432, 24.699], [8.281, 3.889, 24.327], [8.184, 6.145, 19.034], [1.283, 7.67, 22.932], [1.281, 5.145, 22.74], [3.031, 5.182, 24.694], [1.618, 0.84, 15.724], [8.063, 1.026, 19.166], [3.033, 1.306, 23.224], [4.36, 3.82, 15.222], [8.284, 9.139, 24.327], [6.529, 2.739, 24.754], [6.532, 1.303, 23.229], [1.282, 3.89, 24.322], [8.28, 2.418, 22.94], [6.515, 1.004, 21.179], [3.033, 6.556, 23.224], [8.25, 4.927, 20.64], [4.791, 10.395, 22.741], [8.331, 8.664, 18.938], [3.033, 7.992, 24.749], [4.788, 5.146, 22.742], [4.783, 3.89, 24.324], [3.214, 3.707, 20.894], [1.742, 5.588, 19.068], [1.202, 10.176, 20.218], [8.283, 7.669, 22.938], [10.048, 9.032, 20.691], [8.101, 3.522, 19.068], [8.282, 5.142, 22.744], [2.907, 7.401, 19.263], [9.92, 7.424, 19.188], [1.138, 4.849, 17.25], [4.785, 7.67, 22.936], [10.03, 1.304, 23.227], [6.062, 7.167, 17.21], [2.522, 0.632, 18.633], [4.772, 6.496, 19.312], [6.594, 6.342, 21.057], [8.282, 10.393, 22.744], [6.526, 2.358, 19.675], [6.532, 5.18, 24.701], [9.998, 1.011, 21.011], [4.922, 1.109, 19.165], [6.293, 9.068, 20.33], [1.281, 10.395, 22.74], [9.755, 2.308, 19.378], [10.036, 7.991, 24.75], [4.706, 10.26, 20.688], [4.786, 9.14, 24.325], [1.28, 2.419, 22.933], [1.326, 4.602, 20.777], [8.784, 4.693, 13.944], [2.7, 2.961, 17.592], [10.077, 6.274, 20.914], [6.534, 6.553, 23.228], [4.783, 2.42, 22.935], [10.032, 6.554, 23.226], [6.533, 10.43, 24.703], [3.034, 10.432, 24.693], [9.921, 3.765, 20.845], [3.03, 2.742, 24.748], [2.99, 6.255, 21.125], [4.814, 5.026, 20.673], [3.048, 1.075, 21.049], [10.033, 2.741, 24.751], [3.135, 9.02, 20.47], [10.134, 7.182, 14.0], [5.828, 7.917, 13.404], [1.187, 8.442, 18.952], [4.574, 6.999, 15.064], [4.948, 0.884, 15.611], [7.208, 8.001, 14.431], [1.332, 2.771, 19.722], [10.596, 0.553, 18.522], [7.343, 4.577, 16.204], [6.522, 3.793, 21.067], [4.3, 9.195, 13.556], [3.301, 2.393, 19.384], [2.74, 2.399, 12.649], [1.346, 1.488, 17.313], [10.383, 6.301, 17.435], [3.416, 5.232, 14.942], [3.762, 8.322, 17.596], [5.554, 2.344, 13.187], [4.907, 3.593, 19.092], [3.4, 5.915, 16.902]]}, "run_times": ["melt and quench of 2 cells with the learned potential PET-MAD, 64 runs (164 atoms): 2,175 to 7,073 s each on 4 vCPUs (AMD EPYC, Intel Xeon).", "r²SCAN relaxation, 127 runs (164 atoms): 113 to 1,420 s each on 16 vCPUs (AMD EPYC, Intel Xeon).", "HSE06 single point, 4 runs (164 atoms): 481 to 994 s each on 16 vCPUs (AMD EPYC, Intel Xeon)."]}